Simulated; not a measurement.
{"material": "amorphous Sb₂₂Ge₈S₇₀", "family": "selector and phase-change alloys", "design": {"base": "S", "second": "Sb", "second_percent": 22, "third": "Ge", "third_percent": 8, "fourth": null, "fourth_percent": 0}, "nominal_atomic_percent": {"Ge": 8.0, "S": 70.0, "Sb": 22.0}, "method": "One cell of this glass, which learned potentials quenched from the melt and DFT then relaxed. One cell's values scatter about the glass's. The melts were cooled under a load, which was chosen to bring six trial glasses near their measured densities. So fast a quench leaves more disorder than a real glass has, and the composition may really crystallise or unmix. VASP then calculated the cells in r²SCAN+rVV10 at one k-point, without spin. A cell counts as relaxed if no force is over 0.15 eV/Å. A learned potential proposes how the ions follow a strain or a field, and directions in which it slides are pinned. That can leave one cell's modulus a fifth too high. The moduli are Voigt's averages, an upper bound. Neighbours are counted within 0.4 Å of the sum of their covalent radii but not across four-membered rings, and their means are over the atoms. The mean bond length averages each kind of bond's median. The formation energy is from the elements' crystals and molecules, whose runs had their own cutoff and k-meshes, with no correction. The electrons' responses are plain r²SCAN's. The spectrum is of independent electrons on a finer mesh, with the empty bands raised by HSE06's shift. Tauc's line is fitted where α is 100,000 to 400,000 per cm. The index is at 1550 nm, from that spectrum alone. The index leaves out the defects' absorption, below the Tauc gap or under 0.25 eV in r²SCAN. A nearly gapless cell's index can be a fifth from the others'.", "check_against_measurements": {"summary": "Against measurements on chalcogenide films and glasses, this method's mean error, and its root-mean-square error in a change, were: density 3% low and 4% (32 cases, and 1 with no value); Young's modulus 14% low and 20% (32 cases); index 7% high and 11% (18 cases); dielectric constant κ 4% high and 24% (8 cases, and 2 with no value); Tauc gap 22% low and 29% (27 cases). Over amorphous materials of all sorts, they were 1% high and 2% for 50 bond lengths, and 1% high and 13% for 53 coordination numbers. Between like materials the Tauc gap did no better than predicting no change. There were too few cases to judge dielectric constant κ. No formation energy or thermal conductivity was compared.", "properties": {"density": {"bar": "met", "least_change_taken_as_resolved": "10%"}, "Young's modulus": {"bar": "missed, with an error in a change of 20%, against a bar of 13% and 44% for predicting no change", "least_change_taken_as_resolved": "22%"}, "refractive index": {"bar": "missed, with an error in a change of 11%, against a bar of 3.5% and 22% for predicting no change", "least_change_taken_as_resolved": "13%"}, "mean bond length": {"bar": "missed, with an error in a change of 2.7% among films, against a bar of 2% and 22% for predicting no change", "least_change_taken_as_resolved": "4%"}, "mean coordination number": {"bar": "missed, with an error in a change of 13% (15% among films), against a bar of 10% and 69% for predicting no change", "least_change_taken_as_resolved": "17%"}}, "failed": {"Tauc gap, between like materials": "an error in a change of 29%, against a bar of 9% and 24% for predicting no change"}}, "atoms_in_the_cell": {"Ge": 8, "S": 70, "Sb": 22}, "density_g_per_cm3": 3.211, "youngs_modulus_gpa": 11.205, "mean_coordination": 2.4, "mean_bond_length_angstrom": 2.35, "formation_energy_ev_per_atom": -0.151, "refractive_index": 2.396, "tauc_gap_ev": 2.054, "bulk_modulus_gpa": 10.789, "shear_modulus_gpa": 4.222, "electronic_dielectric_constant": 6.179, "hse06_gap_between_levels_at_gamma_ev": 0.7, "failures": ["It gave no ions' response. The learned potential, which proposes the ions' moves, kept sliding into other minima."], "structure_from_the_learned_potential": {"cubic_cell_side_angstrom": 13.929, "positions_angstrom": {"Ge": [[4.144, 11.068, 13.545], [3.517, 11.828, 5.334], [7.972, 8.176, 8.173], [1.387, 4.758, 13.073], [1.237, 11.307, 13.575], [1.612, 5.36, 6.708], [9.572, 5.375, 2.985], [6.377, 9.594, 11.03]], "S": [[6.006, 2.415, 11.806], [9.124, 2.7, 13.678], [0.799, 3.597, 7.806], [11.632, 5.578, 7.278], [12.268, 3.026, 12.222], [5.083, 11.352, 11.527], [13.143, 0.298, 4.276], [13.128, 9.018, 7.297], [11.12, 2.897, 8.502], [8.039, 9.202, 12.429], [11.875, 0.022, 0.184], [5.007, 1.907, 4.36], [9.062, 0.804, 2.291], [10.992, 4.636, 11.878], [9.148, 3.717, 11.867], [5.365, 7.635, 11.008], [13.797, 5.167, 0.701], [4.208, 4.569, 2.081], [0.967, 8.387, 10.874], [13.578, 11.198, 1.25], [0.776, 2.879, 3.134], [2.575, 9.505, 13.687], [0.934, 0.83, 3.332], [5.239, 0.955, 13.004], [8.225, 12.884, 11.012], [9.54, 8.767, 6.808], [5.002, 4.166, 12.298], [10.045, 11.927, 10.842], [0.69, 4.742, 10.96], [13.213, 12.142, 8.726], [10.291, 1.372, 5.548], [7.627, 4.072, 6.641], [0.511, 5.698, 4.801], [4.627, 1.936, 7.978], [11.552, 4.74, 3.705], [6.15, 7.342, 7.104], [7.983, 3.8, 3.185], [11.196, 8.72, 13.447], [6.265, 8.899, 3.505], [11.324, 8.856, 10.261], [5.863, 1.273, 1.024], [2.314, 2.714, 13.454], [13.426, 0.53, 6.306], [9.332, 11.539, 0.655], [2.062, 11.834, 3.631], [5.756, 10.826, 1.115], [8.128, 0.238, 9.39], [2.569, 13.181, 6.825], [8.37, 13.08, 7.701], [5.516, 12.448, 4.578], [8.736, 6.91, 4.359], [9.01, 12.035, 4.468], [0.767, 8.91, 3.922], [11.411, 0.952, 8.98], [6.12, 6.943, 0.629], [4.705, 9.635, 2.495], [1.596, 0.869, 10.087], [4.011, 9.884, 6.246], [9.897, 6.102, 0.932], [7.273, 10.13, 9.071], [0.646, 1.554, 13.736], [3.689, 4.745, 6.161], [11.342, 9.183, 3.026], [0.396, 11.322, 11.548], [8.492, 6.404, 9.409], [2.825, 12.839, 0.022], [0.549, 10.827, 4.569], [2.885, 6.312, 13.168], [1.753, 7.148, 7.924], [3.133, 13.507, 10.388]], "Sb": [[3.784, 2.154, 2.219], [10.579, 1.115, 12.396], [13.265, 7.448, 9.227], [10.474, 12.782, 2.468], [6.79, 5.38, 4.737], [4.502, 13.448, 8.313], [6.467, 5.272, 8.424], [12.977, 2.93, 1.208], [7.29, 6.838, 12.401], [11.023, 13.4, 6.962], [6.36, 10.385, 5.581], [11.178, 10.188, 8.28], [12.203, 6.747, 5.25], [3.177, 2.302, 6.02], [12.588, 3.357, 6.526], [8.224, 0.456, 4.62], [6.177, 4.487, 0.677], [13.431, 13.484, 10.679], [9.578, 8.601, 1.355], [13.361, 8.755, 1.729], [2.461, 6.473, 10.625], [11.319, 11.269, 13.111]]}}, "structure_relaxed_by_dft": {"cubic_cell_side_angstrom": 14.173, "positions_angstrom": {"Ge": [[4.031, 11.46, 13.613], [3.41, 12.021, 5.151], [8.166, 8.79, 8.433], [1.564, 4.59, 13.603], [1.123, 11.317, 13.234], [1.59, 5.152, 6.926], [9.904, 5.585, 3.205], [6.361, 9.99, 11.328]], "S": [[6.376, 2.33, 12.496], [9.71, 3.189, 14.171], [0.775, 3.244, 7.696], [12.096, 5.577, 7.349], [12.503, 2.749, 12.131], [5.11, 11.81, 11.663], [13.305, 0.068, 4.51], [13.524, 8.784, 7.896], [11.37, 2.932, 8.608], [7.889, 9.683, 12.898], [12.291, 14.064, 14.035], [5.64, 2.349, 4.808], [10.009, 1.028, 2.171], [11.514, 4.548, 11.832], [9.571, 4.076, 12.335], [5.419, 7.987, 11.288], [14.014, 5.037, 0.767], [4.546, 4.68, 2.27], [0.822, 8.071, 11.37], [13.651, 11.073, 0.647], [0.676, 2.832, 3.538], [2.65, 9.702, 13.569], [0.857, 0.797, 3.721], [5.665, 0.908, 13.791], [8.326, 13.796, 10.91], [9.794, 9.694, 7.125], [5.259, 4.046, 12.777], [9.657, 12.395, 10.741], [1.101, 4.409, 11.42], [12.633, 12.137, 8.414], [9.89, 1.78, 5.785], [7.916, 4.434, 7.05], [0.83, 5.944, 5.001], [4.509, 1.695, 8.235], [11.958, 4.965, 3.75], [6.565, 7.866, 7.134], [8.38, 3.955, 3.476], [11.107, 8.733, 13.682], [6.338, 9.353, 3.297], [11.057, 9.153, 10.762], [6.373, 1.442, 1.48], [2.49, 2.647, 0.081], [13.275, 0.425, 6.566], [9.766, 11.737, 0.813], [1.941, 11.97, 3.429], [5.393, 11.627, 1.198], [7.785, 0.374, 9.007], [2.349, 13.345, 6.616], [8.18, 13.241, 7.619], [5.453, 12.8, 4.644], [9.062, 7.123, 4.578], [9.764, 12.52, 4.411], [1.114, 8.842, 3.115], [11.264, 0.962, 9.065], [6.179, 7.156, 0.659], [4.669, 10.056, 2.4], [0.989, 0.48, 9.934], [3.949, 10.063, 6.052], [10.034, 6.272, 1.106], [7.196, 10.584, 9.348], [0.755, 1.558, 0.095], [3.769, 4.787, 6.565], [11.842, 9.146, 2.929], [0.209, 11.219, 11.219], [8.745, 7.018, 9.617], [2.439, 13.047, 13.728], [0.66, 10.549, 4.151], [2.934, 6.301, 13.73], [1.655, 6.763, 8.453], [2.631, 13.506, 10.304]], "Sb": [[4.336, 2.269, 2.697], [10.627, 1.27, 12.842], [13.634, 6.939, 9.626], [11.281, 13.129, 2.208], [7.135, 5.507, 4.972], [4.11, 13.437, 8.315], [6.73, 5.856, 8.628], [13.331, 2.824, 1.508], [7.373, 7.267, 12.716], [10.718, 13.931, 6.867], [6.281, 10.625, 5.473], [11.635, 9.956, 8.716], [12.685, 6.794, 5.347], [3.505, 2.359, 6.12], [12.719, 3.217, 6.514], [8.586, 0.492, 4.11], [6.469, 4.698, 0.768], [13.169, 13.328, 10.627], [9.784, 8.727, 1.595], [13.566, 8.583, 1.297], [2.622, 6.384, 11.241], [11.415, 11.171, 13.232]]}}, "run_times": ["melt and quench on a learned NEP in LAMMPS, and an anneal on PET-MAD-S 1.6, 6 runs (100 atoms): 750 to 1,045 s each on 4 vCPUs (AMD EPYC, Intel Xeon).", "r²SCAN+rVV10 relaxation in VASP, 6 runs (100 atoms): 785 to 1,407 s each on 16 vCPUs (AMD EPYC, Intel Xeon).", "r²SCAN response to a field in VASP, 3 runs (100 atoms): 1,414 to 2,064 s each on 16 vCPUs (Intel Xeon).", "r²SCAN+rVV10 force constants in VASP, 2 runs (100 atoms): 395 to 611 s each on 16 vCPUs (Intel Xeon).", "r²SCAN+rVV10 elastic constants in VASP, 6 runs (100 atoms): 856 to 1,220 s each on 16 vCPUs (AMD EPYC, Intel Xeon).", "HSE06 levels in VASP, 4 runs (100 atoms): 134 to 1,249 s each on 16 vCPUs (AMD EPYC, Intel Xeon).", "r²SCAN optical spectrum in VASP, 4 runs (100 atoms): 411 to 889 s each on 16 vCPUs (AMD EPYC, Intel Xeon).", "r²SCAN+rVV10 force constants in VASP, with no result: 414 s on 16 vCPUs (AMD EPYC).", "r²SCAN response to a field in VASP, with no result: 71 s on 16 vCPUs (Intel Xeon)."]}